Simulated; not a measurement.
{"formula": "CeTcAsN", "space_group": "P4/nmm", "property": "relaxed structure and formation energy", "method": {"name": "r²SCAN", "program": "dft", "known_error": "On compounds other than oxides and halides in our tests, it missed measured formation enthalpies by 0.06 eV per atom and volumes by 1.6% on average. Its competing phases and elements may have used any of our builds. Put on one zero, their energies agreed within 0.13 meV per atom in nine of ten, but about one magnetic run in fifty ended in another state."}, "notes": ["A learned potential took the relaxation's first steps, and DFT finished it. No distortion of lower symmetry was looked for, except any that an order of spins or orbitals brings, so the crystal may be unstable against one.", "The hull is built from a list of measured and predicted phases of these elements, in the same method. Most of those were relaxed by a learned potential and then loosely by DFT, which in a few left the potential's cell as it was.", "In our tests the cohesive energies of 22 transition metals missed by 0.4 eV per atom on average, and a compound carries its elements' errors in proportion.", "The density takes Tc's mass number as 98.", "The states at the Fermi level are averaged over about 0.1 eV.", "The formation energy is relative to fcc Ce, hcp Tc, black As (not its usual form) and N₂ molecules.", "Our list of phases has no other structure of this formula, so none was compared.", "r²SCAN leaves the 4f electron of trivalent Ce at the Fermi level, which can make an insulator a metal. A partly filled 4f shell has several states in r²SCAN, and a calculation can end in one that is up to 0.1 eV per atom above the lowest.", "Technetium has no stable isotope, so this crystal is radioactive.", "r²SCAN can give a metal moments that are too large, or that the real one lacks, and can choose the wrong order."], "caution": "Some of these results are doubtful; see the notes after them.", "structure": {"origin_choice": 2, "cell": {"a": 3.983, "c": 8.816}, "sites": [["Ce", "2c", 0.25, 0.25, 0.3742], ["Tc", "2a", 0.75, 0.25, 0], ["As", "2c", 0.25, 0.25, 0.8291], ["N", "2b", 0.75, 0.25, 0.5]], "relaxed_in": "r²SCAN", "before_relaxation": {"source": "a calculated one from the Alexandria database", "space_group": "P4/nmm", "origin_choice": 2, "cell": {"a": 4.007, "c": 8.743}, "sites": [["Ce", "2c", 0.25, 0.25, 0.3731], ["Tc", "2a", 0.75, 0.25, 0], ["As", "2c", 0.25, 0.25, 0.8276], ["N", "2b", 0.75, 0.25, 0.5]]}}, "values": {"formation_energy_eV_per_atom": -1.067, "energy_above_hull_meV_per_atom": 3, "cohesive_energy_eV_per_atom": 5.54, "band_gap_eV": 0.0, "states_at_fermi_level_per_eV_per_atom": 0.34, "unenhanced_sommerfeld_coefficient_mJ_per_K2_per_mol_of_atoms": 0.79, "density_g_per_cm3": 7.76, "volume_Å3_per_atom": 17.48, "magnetic_order": "ferromagnetic", "kind_of_order_is_decided_in_this_method": false, "net_moment_μB_per_formula_unit": 0.8, "dimensions_of_bonding": 3, "is_polar": false, "nearest_neighbours_Å": {"Ce–N": 2.28, "Tc–As": 2.5}, "neighbours": {"Ce": "4 N at 2.28 Å, 4 As at 3.34 Å and 4 Ce at 3.59 Å [1 more As at 4.01 Å]", "Tc": "4 As at 2.50 Å and 4 Tc at 2.82 Å [TcAs₄ tetrahedron]", "As": "4 Tc at 2.50 Å and 4 Ce at 3.34 Å", "N": "4 Ce at 2.28 Å"}, "shortest_distances_of_other_pairs_Å": {"Ce–Tc": 3.85}, "lowest_mixture_of_other_formulas": [{"formula": "Ce2TcN3", "space_group": "Immm", "share_of_atoms": 0.462, "formation_energy_eV_per_atom": -1.363, "structure_is_by_analogy": true}, {"formula": "Tc3As4", "space_group": "C2/m", "share_of_atoms": 0.269, "formation_energy_eV_per_atom": -0.327, "structure_is_from": "our own calculations"}, {"formula": "CeAs", "space_group": "Fm-3m", "share_of_atoms": 0.192, "formation_energy_eV_per_atom": -1.752, "structure_is_from": "the Materials Project"}, {"formula": "Tc3N", "space_group": "P-6m2", "share_of_atoms": 0.077, "formation_energy_eV_per_atom": -0.202, "structure_is_from": "the Materials Project"}], "energy_above_that_mixture_meV_per_atom": 3}, "notes_on_the_results": {"notes": ["Through its 4 As and 4 N, Ce shares faces with 4 Ce, edges with 4 Ce and 4 Tc, and corners with 4 Ce and 8 Tc. Through its 4 As, Tc shares edges with 4 Ce and 4 Tc, and corners with 8 Ce and 4 Tc (Tc–As–Tc 106°).", "The magnetic order is undecided, since the lowest states are too close to rank with confidence."]}, "run_times": {"relaxation_and_ground_state": ["The learned potential PET-MAD, first guess at the structure, which DFT may not use (8 atoms): 14 s on 4 vCPUs (AMD EPYC).", "r²SCAN single point, 8 runs: from 10 s (8 atoms, 256 k-points, light settings) to 62 s (8 atoms, 800 k-points, spin-polarised) on 4 vCPUs (Intel Xeon), summing to 4.3 min.", "r²SCAN single point, 9 runs (spin-polarised): from 14 s (16 atoms, 128 k-points, light settings) to 82 s (32 atoms, 64 k-points, light settings) on 16 vCPUs (Intel Xeon), summing to 6.2 min.", "r²SCAN relaxation, 4 runs (spin-polarised): from 19 s (8 atoms, 294 k-points, 2 steps) to 58 s (16 atoms, 160 k-points, 6 steps) on 16 vCPUs (Intel Xeon), summing to 2.6 min.", "r²SCAN single point with band energies (8 atoms, 800 k-points, bands at 160 k-points, spin-polarised): 25 s on 16 vCPUs (Intel Xeon).", "Together these used 2.7 vCPU-hours."]}}